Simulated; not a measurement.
{"step": "RhCl(PF3)* → RhCl* + PF3*", "covered_by": "CN*, 2 in the cell, or 2.0 a nm²", "face": "Rh(111)", "about": "Part of a network of reactions for the thermal atomic layer deposition of Rh on itself. The slab was cut from the crystal at rev-vdW-DF2's lattice (a = 3.811 Å), and is 6.6 Å thick, with its lowest 50% of atoms held. In rev-vdW-DF2's tests of this slab with Cl, CO and an adatom, a finer k-mesh than the energies' moved an energy of adsorption by up to 0.01 eV (0.6%), a wider cell (where the site was the same) by 0.04 eV (2.1%), and more held layers by 0.06 eV (3.0%), where the percentages are of those energies' mean size. The clean slab has no moment in rev-vdW-DF2, but r²SCAN+rVV10 has a magnetic state that is 3 meV an atom lower, which isn't used.", "method": "Plane-wave PAW DFT in our DFT code. rev-vdW-DF2 made the structures and vibrations, from starts that learned potentials proposed, and r²SCAN+rVV10, optB88-vdW and RPBE are single points on those structures. optB88-vdW is close kin to rev-vdW-DF2, so their agreement shows little. RPBE has no dispersion, so it binds large fragments too weakly, to the slab and to each other. A star marks what is adsorbed. Energies are electronic, with no zero-point energy unless they say so. PET-MAD ran with D3 dispersion. The slab is Rh64, with its lowest 32 atoms held, in a cell of 1.01 nm² by 25 Å, with a dipole correction. Its k-mesh is 2×2 shifted for structures and 3×3 shifted for energies, which are extrapolated from a Gaussian smearing of 0.2 eV. Each energy had a search for lower electronic states. rev-vdW-DF2's also tested for a magnet, and the other methods have spin only where it found one. In a bond or a structure the slab's atoms are marked (s) and the layer's (l), and z is from the slab's highest atom under the layer alone. Atoms count as bonded within 1.22 times the sum of their covalent radii plus 0.1 Å, and hollows of different stacking aren't told apart. Wavenumbers are with the slab held still, so by the reduced mass the stretch of a bond to one of its atoms is too low, by up to about half where that atom is much the lighter. The layer is held still too, so the stretch of a heavy atom's bond to one of its light atoms can be several times too low. The layer's copies are spectators, and whatever the equation names is added to them. Every structure has that same count, which stay whole on the slab but are arranged anew, and its energy is taken against the layer alone, as its own search arranged it, which needn't be the lowest way. What is added can squeeze the spectators into the rest of a small cell, which can cost more than on a wide face at this coverage. Only a metal atom that is added, bare or in a complex, may bond to spectators, and not if one of its ligands is their like. Any other bond to one counts as another species, and so as another step. Whether such a layer would form, or last at a process's temperature, isn't tested here. Each reactant and product is at its lowest found, in a cell of its own with the whole layer.", "the_layer_alone_in_rev-vdW-DF2": {"copies_by_their_bonds": {"C to 3 Rh; N to 2 Rh": 2}}, "search": "The learned potential PET-MAD began 18 scans and 40 guesses with the bonds half made, tried tops in 64 further arrangements of the spectators, and refined the lowest. DFT tried 4 of its lowest paths, and a lower one may exist. Moves between sites, of the spectators too, are taken to be faster than the step.", "known_errors": ["Against 15 barriers of small molecules on Ru, Rh, Ir and NiAl, derived from measurements (three are those of functionals that match molecular beams, one of them RPBE), the mean absolute error was 0.41 eV (46% of the mean size) in rev-vdW-DF2, 0.50 (55%) in r²SCAN+rVV10, 0.35 (39%) in optB88-vdW and 0.16 (18%) in RPBE. On average rev-vdW-DF2 put the 7 from the gas 0.56 eV (77%) too low, the 5 splittings on the surface 0.29 eV (31%) too low and the 3 recombinations 0.28 eV (22%) too high. In rev-vdW-DF2, 29 differences between them of over 0.2 eV (0.87 on average) were 58% off, and 86% had the right sign. So rev-vdW-DF2 missed our pass mark (0.2 eV and 25%, with differences under 50% off and 85% right in sign). RPBE met it. Trends between faces are barely tested. No measured case had a halogen, a precursor or a large ligand, or was on Mo or a silicide.", "In all 26 whole reactions that were checked against tabulated enthalpies (of metal halides, carbonyls and RuO₄), all four methods put the way from the gaseous precursor to the film too far uphill, by a mean 1.6 to 1.9 eV a molecule (47% to 57% of the mean size). Their spread doesn't show this error, and how it's shared among the steps is unknown.", "That check is of clean faces. Among spectators only two values were checked, water's binding among O on Ru and CO's barrier to burning among O on Rh (with 0.44 of a layer, against the measured 0.5), and the mean absolute error was 0.18 eV (20% of the mean size) in rev-vdW-DF2, 0.33 (37%) in r²SCAN+rVV10, 0.18 (21%) in optB88-vdW and 0.27 (30%) in RPBE. These are too few for a pass.", "A lower arrangement may exist. A fragment that is no step's reactant has seldom had such a start.", "Of 161 random states and tops on covered faces, a search twice as long from another seed found one lower by over 0.1 eV for 29 (18%), by 1.12 eV at most, and only a higher one for 25. It found one for 1 of the 2 that had none.", "In 14 random cases with no spin in the narrower cells, VASP's r²SCAN+rVV10 gave the saddles' heights over their two ends within 0.008 eV of this program's on average (1.0% of their mean size), and 0.04 eV at worst."], "outcome": "The top is a saddle that was converged on DFT's forces, with a negative curvature along its mode. DFT relaxations from its two sides gave the structures before and after it. Those could stop at 0.05 eV/Å, so either may be a shelf and no true minimum.", "top_above_the_reactants_eV": {"covered": {"r²SCAN+rVV10": 1.11, "optB88-vdW": 1.25, "RPBE": 1.26}, "clean": {"rev-vdW-DF2": 0.46, "r²SCAN+rVV10": 0.5, "optB88-vdW": 0.46, "RPBE": 0.53}}, "top_above_the_products_eV": {"covered": {"r²SCAN+rVV10": 1.47, "optB88-vdW": 1.64, "RPBE": 1.72}, "clean": {"rev-vdW-DF2": 0.23, "r²SCAN+rVV10": 0.21, "optB88-vdW": 0.26, "RPBE": 0.36}}, "reaction_energy_eV": {"covered": {"rev-vdW-DF2": -0.41, "r²SCAN+rVV10": -0.37, "optB88-vdW": -0.4, "RPBE": -0.46, "range": "0.09 eV, 22% of their mean size (0.04 eV without RPBE)", "signs": "agree"}, "clean": {"rev-vdW-DF2": 0.23, "r²SCAN+rVV10": 0.29, "optB88-vdW": 0.2}}, "rise_of_the_top_from_the_clean_face_eV": {"r²SCAN+rVV10": 0.19, "optB88-vdW": 0.15, "RPBE": 0.25, "signs": "agree"}, "rates": {"about": "By transition-state theory, at kT/h over the highest in free energy of the top and the two sides, with no tunnelling, diffusion or count of equivalent paths. Where two fragments meet, a constant is per site, and is to be multiplied by both coverages. The adsorbate's atoms vibrate harmonically on a rigid slab, with imaginary modes and those under 50 cm⁻¹ raised to that, which understates the entropy of what is loosely bound. They leave out the layer's own vibrations and the entropy of its arrangements.", "°C": [200, 300, 400], "forward": {"rev-vdW-DF2_zero_point_change_to_the_top_eV": -0.04, "rev-vdW-DF2_prefactor_over_the_top_at_300_°C_per_s": "8.7e+12", "log10_rate_constant_per_s": {"rev-vdW-DF2": [0.1, 2.4, 4.0], "r²SCAN+rVV10": [1.5, 3.6, 5.0], "optB88-vdW": [0.1, 2.3, 4.0], "RPBE": [-0.1, 2.2, 3.8], "range": [1.6, 1.4, 1.2], "range_without_RPBE": [1.4, 1.3, 1.0]}}, "backward": {"rev-vdW-DF2_zero_point_change_to_the_top_eV": -0.03, "rev-vdW-DF2_prefactor_over_the_top_at_300_°C_per_s": "5.0e+12", "log10_rate_constant_per_s": {"rev-vdW-DF2": [-4.6, -1.6, 0.6], "r²SCAN+rVV10": [-2.7, 0.0, 1.9], "optB88-vdW": [-4.5, -1.5, 0.7], "RPBE": [-5.3, -2.1, 0.1], "range": [2.6, 2.1, 1.8], "range_without_RPBE": [1.9, 1.6, 1.3]}}}, "in_rev-vdW-DF2": {"apart": {"RhCl(PF3)*": "Rh to 3 Rh; Cl to 1 Rh; Rh to a spectator's N (×2)", "RhCl*": "Rh to 3 Rh; Cl to 1 Rh; Rh to a spectator's N (×2)", "PF3*": "P to 1 Rh"}, "along_the_path": {"before": {"eV_against_the_top_on_the_structures_mesh": -0.47, "parting_Rh1–P4_Å": 2.38, "bonded": "Rh to 3 Rh; Cl to 1 Rh; P to 1 Rh"}, "top": {"eV_against_the_top_on_the_structures_mesh": 0.0, "parting_Rh1–P4_Å": 3.22, "bonded": "Rh to 3 Rh; Cl to 1 Rh; P to 2 Rh"}, "after": {"eV_against_the_top_on_the_structures_mesh": -0.31, "parting_Rh1–P4_Å": 4.43, "bonded": "Rh to 3 Rh; Cl to 1 Rh; P to 1 Rh"}}, "at_the_top": {"bonds_to_the_slab_Å": {"Rh1–Rh(s)": [2.44, 2.45, 2.72], "Cl2–Rh(s)": [2.4], "P4–Rh(s)": [2.26, 2.5]}, "own_bonds_Å": {"Rh1–Cl2": 2.3, "F3–P4": 1.6, "P4–F5": 1.6, "P4–F6": 1.6}, "bader_charge_e": -0.15, "bader_charges_e": {"Rh1": 0.28, "Cl2": -0.36, "F3": -0.8, "P4": 2.3, "F5": -0.79, "F6": -0.78}, "work_function_eV": {"the_layer_alone": 5.87, "with_it": 5.91}, "wavenumbers_cm-1": "58i 39 50 73 73 106 125 177 181 191 195 269 307 359 481 730 756 764", "to_the_nearest_spectators_Å": ["F6–N(l) 3.09", "F5–N(l) 3.61"], "structure_Å": "Rh1 0.00 0.00 1.92; Cl2 -1.94 1.14 2.40; F3 1.27 -2.70 2.84; P4 2.48 -2.05 2.03; F5 2.77 -0.82 3.02; F6 3.61 -2.95 2.73; Rh(s) -0.94 -1.07 -0.08; Rh(s) 1.76 -1.05 0.14; Rh(s) 0.42 1.34 -0.08; Rh(s) -2.29 1.32 0.03; Rh(s) 3.08 -3.38 0.01; N(l) 6.48 -2.12 1.94; N(l) 3.71 2.49 1.94"}}, "run_times": ["a search for a fragment's layers with the learned potential PET-MAD (96 atoms): 2,444 s on 16 vCPUs (AMD EPYC).", "anneals by molecular dynamics, and relaxations with a learned potential, and not DFT (68 atoms): 172 s on one shared H100.", "relaxations with a learned potential, and not DFT (68 atoms): 2 s on one shared H100.", "rev-vdW-DF2 relaxation of a slab in our DFT code, 4 runs (68 atoms): 48 to 91 s each on 16 vCPUs (AMD EPYC).", "rev-vdW-DF2 single point on a slab in our DFT code, with a search for lower electronic states, 4 runs (68 to 74 atoms): 39 to 887 s each on 16 vCPUs (AMD EPYC, Intel Xeon).", "a search for a fragment's poses with the learned potential PET-MAD (70 atoms): 612 s on 16 vCPUs (AMD EPYC).", "a search for a step's saddles with the learned potential PET-MAD, 2 runs (70 to 74 atoms): 1,124 to 1,668 s each on 16 vCPUs (AMD EPYC).", "a search for a fragment's poses among spectators with the learned potential PET-MAD (74 atoms): 287 s on 16 vCPUs (AMD EPYC).", "rev-vdW-DF2 search for a saddle and its ends in our DFT code, with the learned potential PET-MAD choosing the steps (74 atoms): 2,691 s on 16 vCPUs (AMD EPYC).", "r²SCAN+rVV10 single point on a slab in our DFT code, with a search for lower electronic states, 2 runs (68 to 74 atoms): 159 to 183 s each on 16 vCPUs (AMD EPYC, Intel Xeon).", "optB88-vdW single point on a slab in our DFT code, with a search for lower electronic states, 2 runs (68 to 74 atoms): 54 to 59 s each on 16 vCPUs (AMD EPYC).", "RPBE single point on a slab in our DFT code, with a search for lower electronic states, 2 runs (68 to 74 atoms): 52 to 68 s each on 16 vCPUs (AMD EPYC, Intel Xeon).", "rev-vdW-DF2 force constants of an adsorbate by finite differences in our DFT code (74 atoms): 1,278 s on 16 vCPUs (Intel Xeon)."]}